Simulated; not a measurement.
{"formula": "Ca2YbSbBr3", "space_group": "P4/mmm", "property": "Mössbauer parameters", "of": {"nucleus": "121Sb"}, "method": {"name": "r²SCAN+rVV10", "program": "dft", "known_error": "In our tests its isomer shifts missed 16 measured ones by 0.5 mm/s on average, and its quadrupole couplings missed 83 measured ones of various elements, three of them Sb's, by 10% in the median."}, "notes": ["The parameters are for atoms at rest. Velocities are for the γ ray of 37.13 keV. The coupling is eQVzz, for the ground level's tabulated quadrupole moment Q of −543 mb (Stone, IAEA, INDC(NDS)-0833, 2021).", "The isomer shift is against InSb, from the density at the nucleus by a straight line that is fitted to the measured shifts of 16 sites. In our tests that line put InSb itself at +0.47 mm/s, and not at zero. How well it ranks similar crystals hasn't been tested.", "Spin–orbit coupling is left out, which can move the gradients at and beside Yb and Sb. In our tests it moved some heavy elements' by next to nothing, and Bi's in Bi₂Se₃ by over half.", "The remaining notes are on the crystal's structure and ground state.", "r²SCAN binds trivalent Yb too weakly, by about 0.6 eV for each Yb atom beyond its usual error, and divalent YbCl₂ by 0.4, in our tests against measurement.", "r²SCAN puts ytterbium's filled 4f states too high, so the real gap may be much wider than r²SCAN's.", "With spin–orbit coupling a gap in r²SCAN+rVV10 is usually too narrow, so it needn't be nearer the real one than the gap without."], "values": {"sites": {"Sb": {"isomer_shift_mm_per_s": 1.85, "quadrupole_coupling_mm_per_s": -0.05, "Vzz_1e21_V_per_m2": 0.125, "asymmetry": 0, "Vzz_axis": "along c (towards a neighbouring Yb)"}}}, "structure": {"cell": {"a": 6.04, "c": 6.047}, "sites": [["Ca", "2e", 0, 0.5, 0.5], ["Yb", "1a", 0, 0, 0], ["Sb", "1b", 0, 0, 0.5], ["Br", "1d", 0.5, 0.5, 0.5], ["Br", "2f", 0, 0.5, 0]], "relaxed_in": "r²SCAN+rVV10", "starting_structure": "a calculated one from the Open Quantum Materials Database"}, "ground_state": {"method": "r²SCAN+rVV10", "program": "dft", "energy_above_hull_meV_per_atom": 20, "magnetic_order": "none"}, "notes_on_the_results": {"notes": ["By Löwdin's projections, Sb's valence shell holds 1.46 s and 4.26 p electrons, of which the p orbital along the axis of Vzz holds 1.44 electrons, and the two across it 1.41 each on average. These counts move charge from anions to cations, so they compare only between sites with like neighbours, and to about 0.03 electron. In our tests an imbalance of under 0.2 electron followed the gradient poorly. In a few test crystals an s electron was worth about −19 mm/s of shift, and a p electron +1.", "The remaining notes are on the crystal's structure and ground state.", "Spin–orbit coupling takes the ground state's density of states at the Fermi level from 0.00 to 1.68 per eV per atom."]}, "run_times": {"this_property": ["r²SCAN+rVV10 single point with electric field gradients (7 atoms, 180 k-points): 38 s on 4 vCPUs (Intel Xeon).", "r²SCAN+rVV10 single point (7 atoms, 180 k-points): 32 s on 4 vCPUs (Intel Xeon).", "Together these used 4.7 vCPU-minutes."]}}